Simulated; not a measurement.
{"formula": "Ta2MnSi3", "space_group": "P6_3/mmc", "property": "magnetic ordering temperature, exchange couplings and magnons", "method": {"name": "r²SCAN linear response, with a classical Monte Carlo", "program": "The DFT code and UppASD 6.0.2"}, "notes": ["The spins are turned slightly, with all the electrons free to relax, and the energy is mapped on E = −Σ J e·e over pairs of unit vectors, so a positive J favours parallel spins.", "The Curie–Weiss temperature is much rougher than an ordering temperature, and can have the wrong sign where couplings compete.", "A coupling's neighbours are the number of such pairs that an atom of its first site has, on average.", "The values leave out spin–orbit coupling.", "The remaining notes are on the crystal's structure and ground state.", "r²SCAN can give a metal moments that are too large, or that the real one lacks, and can choose the wrong order."], "caution": "Some of these results are doubtful; see the notes after them.", "values": {"curie_temperature_K": 154, "mean_field_temperature_K": 199, "curie_weiss_temperature_K": 199, "model_keeps_the_order": true, "magnon_bandwidth_meV": 159, "spin_wave_stiffness_meV_Å2": 570, "exchange_stiffness_pJ_per_m": 3.0, "mean_spins_with_what_they_induce_μB": {"Mn": 1.06}, "chief_couplings": [{"pair": "Mn–Mn", "distance_Å": 3.79, "neighbours": 2, "J_meV": -2.41}, {"pair": "Mn–Mn", "distance_Å": 4.92, "neighbours": 6, "J_meV": 6.32}, {"pair": "Mn–Mn", "distance_Å": 6.21, "neighbours": 12, "J_meV": 0.52}, {"pair": "Mn–Mn", "distance_Å": 7.59, "neighbours": 2, "J_meV": 3.21}, {"pair": "Mn–Mn", "distance_Å": 9.32, "neighbours": 12, "J_meV": -0.19}, {"pair": "Mn–Mn", "distance_Å": 9.83, "neighbours": 6, "J_meV": 1.25}, {"pair": "Mn–Mn", "distance_Å": 15.18, "neighbours": 2, "J_meV": 0.39}]}, "structure": {"cell": {"a": 4.916, "c": 7.589}, "sites": [["Ta", "4f", "1/3", "2/3", 0.0679], ["Mn", "2a", 0, 0, 0], ["Si", "6h", 0.8322, 0.6644, 0.25]], "relaxed_in": "r²SCAN", "starting_structure": "a calculated one from the Open Quantum Materials Database"}, "ground_state": {"method": "r²SCAN", "program": "dft", "energy_above_hull_meV_per_atom": 68, "magnetic_order": "ferromagnetic", "kind_of_order_is_decided_in_this_method": false}, "notes_on_the_results": {"notes": ["In this calculation it is a metal.", "All of one atom's couplings add up to: Mn +51.6 meV. The model fades them out between 12 and 24 Å, and each sum is of the faded ones, though the chief couplings are given whole.", "In the model this order is stable against every small turn, so no spiral, canting or other order lies lower.", "Moments this small change their size as they turn, which the model leaves out, so the temperatures may be wrong by a factor of two or more.", "The magnons are from linear spin-wave theory without anisotropy. Their stiffness is the geometric mean of three principal values that run from 250 to 850 meV Å². The higher magnons would be broadened by the electrons' spin flips. The model holds these small moments at a fixed size, so its magnons may be far off.", "The response is on a k-mesh of 700 points, with a smearing of 0.1 eV.", "A metal's distant couplings converge slowly. In our test on 142 metals of up to 16 atoms, by the force theorem, a k-mesh 1.5 times as fine, with the couplings faded out by 36 Å, changed the mean-field temperature by a median 1%. It changed those stiffnesses and magnon speeds that we would give as values by a median 3%, and one in ten by over 14%, and it reversed the order's stability against small turns in 9 of the metals.", "The remaining notes are on the crystal's structure and ground state.", "The magnetic order is undecided, since the lowest states are too close to rank with confidence."]}, "run_times": {"this_property": ["r²SCAN single point (12 atoms, 144 k-points, spin-polarised, light settings): 10 s on 4 vCPUs (AMD EPYC).", "r²SCAN single point with exchange couplings (12 atoms, 700 k-points, spin-polarised): 10 min on 8 vCPUs (Intel Xeon).", "UppASD, classical Heisenberg Monte Carlo temperature scan with the model's ground state and spin waves (2 spins and 732 couplings per cell, supercells of some thousands of spins): 5.8 min on 2 vCPUs (Intel Xeon).", "Together these used 96 vCPU-minutes."]}}